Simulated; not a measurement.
{"reaction": "InI3 → InI2 + I", "what": "Loss of I from indium triiodide as a radical, in the gas", "about": "Each species is calculated as one uncharged molecule in vacuum, in its lowest form found, whatever its form in a real solid, liquid or vapour. Molecules are chosen to fill series, and some have never been made.", "series": ["Loss of I from MI3 as a radical, in the gas", "Loss of X from InX3 as a radical, in the gas", "Loss of I from InIZ2 as a radical, in the gas", "Loss of I from InIₙH₃₋ₙ as a radical, in the gas", "Loss of I from InIₙ as a radical, in the gas"], "method": {"program": "The DFT code, in Gaussian basis sets, with all electrons and scalar relativity (X2C).", "structures": "Shapes, conformers and spins were searched with the learned potential OrbMol-v2. The lowest few of each spin were then relaxed in PBE0-D3(BJ), which also gave the harmonic vibrations. That used x2c-TZVPPall on C and H, and the energies' basis on other atoms.", "energies": "Single points on those structures, each with a search for lower electronic states, in x2c-TZVPPall (quadruple zeta from K on) with added diffuse functions, and with no counterpoise correction. Open shells are unrestricted, and so is a singlet where that lowers it. Each species has the spin that is lowest in ωB97M-V, which is the main method. ωB97M(2) is a double hybrid.", "CCSD(T)": "On restricted Hartree–Fock orbitals, in x2c-TZVPPall, plus MP2's change on going to x2c-QZVPPall with added diffuse functions. Hf to Hg instead have cc-pwCVTZ-PP and cc-pwCVQZ-PP, with core potentials. The valence is correlated, with any shells just under it, and the rest is frozen. It isn't extrapolated to a complete basis.", "thermal_terms": "An ideal gas at 1 bar, of rigid rotors with PBE0-D3(BJ)'s unscaled harmonic vibrations. The entropy of modes under about 100 cm⁻¹ is damped by Grimme's formula. Only one conformer counts, so entropies and free energies of floppy molecules are rough. All the methods share these terms, and the spin–orbit shift.", "charges_and_bond_orders": "Intrinsic charges and spin populations come from the DFT code's own form of intrinsic atomic orbitals, and bond orders are Wiberg–Mayer indices in similar orbitals.", "spin_orbit_coupling": "Its shift is that of self-consistent two-component PBE0, in a triple-zeta basis with spin–orbit core potentials on heavy atoms. A light degenerate radical has its first-order lowering instead, and a free F, Cl or Br atom has its hydride's shift plus that lowering (an atom's from the DFT code's built-in PBE atom)."}, "check_against_measurements": "This reaction counts as unchecked, as the check had too few cases like it. On 36 measured main-group bond enthalpies (nearly all to H, halogens or alkyls, and none of them to Ga or In), ωB97M-V is off by a mean of 10 kJ/mol (3.1%), and passes the marks that were set beforehand.", "check_of_the_search": "Of 139 random reactions that were searched again, with 2.5 times the effort and other random starts, 0 of 263 species and 2 of 32 saddles came out over 4 kJ/mol lower. The largest fall in a barrier was 41 kJ/mol (13%). The reaction enthalpies moved by a mean of 0.1 kJ/mol (0.04%). That leaves out 1 whose repeat hadn't ended.", "products_less_reactants": {"enthalpy_at_298_K_kJ_per_mol": {"ωB97M-V": 238.6, "PBE0-D3(BJ)": 242.4, "r²SCAN-D4": 237.5, "ωB97M(2)": 253.2, "CCSD(T)": 247.1}, "agreement": "The 5 values agree on its sign. They span 16 kJ/mol, or 7% of ωB97M-V's.", "its_parts_kJ_per_mol": {"ωB97M-V electronic energy": 271.8, "spin–orbit shift": -31.6, "PBE0-D3(BJ) zero-point energy": -2.2, "heating to 298 K": 0.6}, "PBE0-D3(BJ)_entropy_at_298_K_J_per_mol_K": 144, "ωB97M-V_Gibbs_energy_at_1_bar_kJ_per_mol": {"298 K": 196, "500 K": 165, "700 K": 134}, "D3(BJ)_dispersion's_part_of_PBE0's_value_kJ_per_mol": 7.9}, "the_broken_bond_in_PBE0-D3(BJ)": {"ligand": "I", "distances_Å": {"In–I": 2.639}, "bond_order": 1.05, "relaxed_force_constant_N_per_m": 155, "ligand's_intrinsic_charge_e": -0.16, "ligand's_Bader_charge_e": -0.38, "electronic_energy_to_part_the_unrelaxed_fragments_kJ_per_mol": 278, "their_relaxation_afterwards_kJ_per_mol": {"the rest": -4, "the ligand": 0}}, "ceilings_on_the_rate": {"method": "A rough ceiling, as no path was searched: the equilibrium constant, times the rate at which the two products would rejoin if every collision of hard spheres 5 Å across did so, and at most kT/h. A barrier to rejoining, a change of spin or the need to line up makes the real rate lower, perhaps by powers of ten. It's the forward rate alone, in the high-pressure limit, so a small molecule at a reactor's pressure can be far slower, and a surface far faster. The rates aren't checked against measurements, and an error of 10 kJ/mol changes one 8-fold at 300 °C. The methods share their entropies, whose error can be tenfold too, and isn't in the spread.", "200 °C": {"log10_of_the_rate_per_s": {"ωB97M-V": -9.1, "PBE0-D3(BJ)": -9.5, "r²SCAN-D4": -8.9, "ωB97M(2)": -10.7, "CCSD(T)": -10.0}, "spread_across_methods_in_powers_of_ten": 1.7, "in_ωB97M-V": {"set_by": "the products' parting", "ΔH_kJ_per_mol": 238, "log10_of_the_prefactor_of_exp(−ΔH/RT)_per_s": 17.2}}, "300 °C": {"log10_of_the_rate_per_s": {"ωB97M-V": -4.4, "PBE0-D3(BJ)": -4.8, "r²SCAN-D4": -4.3, "ωB97M(2)": -5.8, "CCSD(T)": -5.2}, "spread_across_methods_in_powers_of_ten": 1.4, "in_ωB97M-V": {"set_by": "the products' parting", "ΔH_kJ_per_mol": 238, "log10_of_the_prefactor_of_exp(−ΔH/RT)_per_s": 17.2}}, "400 °C": {"log10_of_the_rate_per_s": {"ωB97M-V": -1.2, "PBE0-D3(BJ)": -1.5, "r²SCAN-D4": -1.1, "ωB97M(2)": -2.3, "CCSD(T)": -1.9}, "spread_across_methods_in_powers_of_ten": 1.2, "in_ωB97M-V": {"set_by": "the products' parting", "ΔH_kJ_per_mol": 237, "log10_of_the_prefactor_of_exp(−ΔH/RT)_per_s": 17.2}}}, "species": [{"species": "InI3", "name": "indium triiodide", "formula": "I3In", "spin": "singlet", "starts_relaxed": {"by the learned potential": 16, "by DFT, until clearly higher": 3}, "in_PBE0-D3(BJ)": {"bonds_to_the_centre": [{"ligand": "I", "count": 3, "distances_Å": {"In–I": 2.639}, "bond_order": 1.05, "relaxed_force_constant_N_per_m": 155, "ligand's_intrinsic_charge_e": -0.16}], "angles_degrees": {"I–In–I": [120]}, "centre's_charge_e": {"intrinsic": 0.48, "Bader": 1.14}, "dipole_moment_D": 0.01, "highest_filled_level_eV": -7.87, "orbital_gap_eV": 4.87, "zero_point_energy_kJ_per_mol": 4.6, "entropy_at_298_K_J_per_mol_K": 384, "strongest_harmonic_infrared_bands_[cm⁻¹,km/mol]": [[230, 76]], "atoms_Å": "In 0.000 0.000 0.000; I -2.512 -0.809 -0.041; I 1.373 -0.071 2.253; I 1.137 0.887 -2.210"}}, {"species": "InI2", "name": "indium diiodide", "formula": "I2In", "spin": "doublet", "⟨S²⟩_in_ωB97M-V": 0.759, "starts_relaxed": {"by the learned potential": 8, "by DFT, until clearly higher": 3}, "in_PBE0-D3(BJ)": {"bonds_to_the_centre": [{"ligand": "I", "count": 2, "distances_Å": {"In–I": 2.712}, "bond_order": 1.08, "relaxed_force_constant_N_per_m": 114, "ligand's_intrinsic_charge_e": -0.18}], "angles_degrees": {"I–In–I": [122]}, "centre's_charge_e": {"intrinsic": 0.37, "Bader": 0.81}, "centre's_intrinsic_spin_population": 0.55, "dipole_moment_D": 1.86, "highest_filled_level_eV": -6.52, "orbital_gap_eV": 2.24, "zero_point_energy_kJ_per_mol": 2.4, "entropy_at_298_K_J_per_mol_K": 348, "strongest_harmonic_infrared_bands_[cm⁻¹,km/mol]": [[156, 5], [202, 38]], "atoms_Å": "In 0.000 0.000 0.000; I -2.537 -0.614 0.738; I 1.446 -1.608 -1.638"}}, {"species": "I", "name": "iodine atom", "formula": "I", "smiles": "[I]", "spin": "doublet", "⟨S²⟩_in_ωB97M-V": 0.753}], "run_times": ["search over shapes, conformers and spins, with the learned potential OrbMol-v2, 2 runs (3 to 4 atoms): 9 to 17 s each on 4 vCPUs (AMD EPYC).", "PBE0-D3(BJ) relaxations and vibrations, in the DFT code, 3 runs (1 to 4 atoms): 6 to 679 s each on 4 vCPUs (AMD EPYC).", "single points in four functionals, with PBE0's charges and bond orders, in the DFT code, 3 runs (1 to 4 atoms): 7 to 177 s each on 4 vCPUs (AMD EPYC).", "PBE0 single points without and with spin–orbit coupling, in the DFT code, 3 runs (1 to 4 atoms): 4 to 30 s each on 4 vCPUs (AMD EPYC).", "CCSD(T) in a triple-zeta basis, and MP2 in a quadruple-zeta one, in the DFT code (4 atoms): 39 s on 16 vCPUs (AMD EPYC).", "CCSD(T) in a triple-zeta basis, and MP2 in a quadruple-zeta one, in the DFT code (3 atoms): 43 s on 8 vCPUs (AMD EPYC).", "CCSD(T) in a triple-zeta basis, and MP2 in a quadruple-zeta one, in the DFT code (1 atoms): 5 s on 4 vCPUs (AMD EPYC).", "PBE0-D3(BJ) single points of the two unrelaxed fragments, in the DFT code (3 atoms): 9 s on 4 vCPUs (AMD EPYC)."]}